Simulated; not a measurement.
{"formula": "KCrP2Se7", "space_group": "C2", "property": "electric field gradients and quadrupole couplings", "method": {"name": "r²SCAN+rVV10", "program": "dft", "known_error": "In our tests on 74 crystals, none a known magnet or with a U, 83 quadrupole couplings lay typically 10% from the measured ones, but small ones can be far off, and in four salts with nearly degenerate d orbitals Fe's Mössbauer splittings were mostly 1.6 to 3 times too large."}, "notes": ["The gradients are for atoms at rest. Vzz is the tensor's principal value of largest size. A coupling is the size of eQVzz/h, for the isotope's tabulated quadrupole moment Q (Stone, IAEA, INDC(NDS)-0833, 2021). A site's number counts its element's sites in the structure's order.", "The gradients are those of the magnetic state, whose order, uneven filling of the orbitals or slight distortion can give a site a gradient or an asymmetry that the structure's symmetry forbids. Where it makes a site's atoms differ, the largest is given. An NQR line leaves out the hyperfine field of that order, which would split it.", "The remaining notes are on the crystal's structure and ground state.", "Without a U, the gap in r²SCAN+rVV10 of a compound with moments on an open d shell can be several times too narrow.", "r²SCAN+rVV10 can choose the wrong magnetic order, or give one to a crystal that really has none."], "values": {"sites": {"K": {"Vzz_1e21_V_per_m2": 1.45, "asymmetry": 0.75, "Vzz_axis": "along b", "isotope": "39K", "quadrupole_coupling_size_MHz": 2.12, "highest_NQR_line_MHz": 1.15}, "Cr": {"Vzz_1e21_V_per_m2": -0.83, "asymmetry": 0.27, "isotope": "53Cr", "quadrupole_coupling_size_MHz": 2.99, "highest_NQR_line_MHz": 1.52}, "P": {"Vzz_1e21_V_per_m2": 2.56, "asymmetry": 0.19}, "Se1": {"Vzz_1e21_V_per_m2": -47.2, "asymmetry": 0.48}, "Se2": {"Vzz_1e21_V_per_m2": 45.2, "asymmetry": 0.4}, "Se3": {"Vzz_1e21_V_per_m2": 42.5, "asymmetry": 0.42}, "Se4": {"Vzz_1e21_V_per_m2": 44.2, "asymmetry": 0.52}}}, "structure": {"cell": {"a": 9.055, "b": 10.125, "c": 6.545, "beta": 98.3}, "sites": [["K", "2a", 0, 0, 0], ["Cr", "2b", 0, 0.4137, 0.5], ["P", "4c", 0.2036, 0.7602, 0.578], ["Se", "2b", 0, 0.8964, 0.5], ["Se", "4c", 0.15, 0.5817, 0.7377], ["Se", "4c", 0.1554, 0.3909, 0.2107], ["Se", "4c", 0.1786, 0.2428, 0.6895]], "relaxed_in": "r²SCAN+rVV10", "starting_structure": "a calculated one from the Open Quantum Materials Database"}, "ground_state": {"method": "r²SCAN+rVV10", "program": "dft", "energy_above_hull_meV_per_atom": 5, "magnetic_order": "antiferromagnetic"}, "run_times": {"this_property": ["r²SCAN+rVV10 single point with electric field gradients (22 atoms, 72 k-points, spin-polarised): 62 s on 16 vCPUs (AMD EPYC)."]}}